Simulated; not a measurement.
{"formula": "NbNiGe", "space_group": "Pnma", "property": "phonon spectrum", "method": {"name": "harmonic phonons by finite displacements in r²SCAN", "program": "The DFT code for the forces and phonopy 4.13 for the interpolation, with our own scripts for the force constants and sums", "known_error": "In our tests on crystals that r²SCAN makes metals without moments, the entropy at 298 K was typically 2% from the measured one and at worst 13% too low (13 crystals), the highest optical frequency at Γ, without any longitudinal shift, typically 4% and at worst 14% (14), and the zone's boundary wasn't tested."}, "notes": ["The force constants are from frozen waves at 9 distinct wavevectors, on a superlattice that is at least 14 Å across.", "The electrons are smeared by 0.15 eV, which weakens any anomaly that comes from the Fermi surface.", "The sums over the modes are given whether or not the crystal survives to each temperature, and leave out anharmonicity, thermal expansion and the electrons' part.", "The k-points can move a metal's low modes far: in our tests a denser mesh raised one by half in one metal, and made a large imaginary one real in another.", "An instability that the Fermi surface causes between the calculated wavevectors could be missed, as could a weak one to a uniform strain.", "The Debye temperature is that of a Debye spectrum with the same mean frequency, and can lie far from the usual one, which rests on the sound waves.", "The dispersion's lines are in the reciprocal axes of the conventional cell, and run from Γ up to the wave that doubles the primitive cell. A point with * is interpolated, which is least sure for the lowest branches, and can make a real mode imaginary.", "Wavevectors q are in the reciprocal axes of the conventional cell."], "structure": {"cell": {"a": 6.295, "b": 3.756, "c": 7.173}, "sites": [["Nb", "4c", 0.0168, 0.25, 0.1768], ["Ni", "4c", 0.1592, 0.25, 0.5704], ["Ge", "4c", 0.2826, 0.25, 0.8847]], "relaxed_in": "r²SCAN", "starting_structure": "a calculated one from the Materials Project"}, "values": {"has_imaginary_modes": false, "highest_frequency_cm-1": 307, "optical_frequencies_at_gamma_cm-1": [74, 107, 114, 124, 128, 132, 132, 149, 163, 169, 178, 179, 181, 182, 193, 197, 197, 205, 216, 219, 225, 249, 259, 260, 262, 264, 273, 281, 284, 287, 287, 289, 304], "frequencies_at_zone_boundary_cm-1": {"q = (1/2, 0, 0)": [58, 58, 82, 82, 113, 113, 118, 118, 140, 140, 160, 160, 166, 166, 174, 174, 188, 188, 194, 194, 198, 198, 229, 229, 250, 250, 258, 258, 278, 278, 282, 282, 287, 287, 296, 296], "q = (0, 0, 1/2)": [58, 58, 78, 78, 122, 122, 124, 124, 132, 132, 139, 139, 175, 175, 176, 176, 182, 182, 188, 188, 206, 206, 227, 227, 258, 258, 267, 267, 271, 271, 277, 277, 285, 285, 299, 299], "q = (0, 1/2, 0)": [80, 80, 105, 105, 125, 125, 131, 131, 143, 143, 157, 157, 158, 158, 167, 167, 180, 180, 197, 197, 202, 202, 216, 216, 249, 249, 268, 268, 275, 275, 276, 276, 294, 294, 306, 306], "q = (0, 1/2, 1/2)": [84, 84, 93, 93, 123, 123, 135, 135, 144, 144, 145, 145, 172, 172, 180, 180, 180, 180, 192, 192, 199, 199, 210, 210, 248, 248, 268, 268, 277, 277, 279, 279, 297, 297, 304, 304], "q = (1/2, 1/2, 1/2)": [85, 85, 85, 85, 114, 114, 114, 114, 155, 155, 155, 155, 183, 183, 183, 183, 188, 188, 188, 188, 200, 200, 200, 200, 260, 260, 260, 260, 274, 274, 274, 274, 302, 302, 302, 302], "q = (1/2, 1/2, 0)": [86, 86, 86, 86, 112, 112, 112, 112, 153, 153, 153, 153, 176, 176, 176, 176, 188, 188, 188, 188, 207, 207, 207, 207, 262, 262, 262, 262, 271, 271, 271, 271, 302, 302, 302, 302], "q = (1/2, 0, 1/2)": [97, 97, 97, 97, 98, 98, 112, 112, 129, 129, 153, 153, 177, 177, 183, 183, 186, 186, 191, 191, 196, 196, 211, 211, 254, 254, 264, 264, 278, 278, 281, 281, 291, 291, 293, 293]}, "dispersion_cm-1": {"(ζ, 0, 0)": {"ζ = 0": [0, 0, 0, 74, 107, 114, 124, 128, 132, 132, 149, 163, 169, 178, 179, 181, 182, 193, 197, 197, 205, 216, 219, 225, 249, 259, 260, 262, 264, 273, 281, 284, 287, 287, 289, 304], "ζ = 1/4*": [32, 41, 70, 79, 110, 114, 115, 118, 129, 135, 156, 167, 168, 173, 177, 181, 189, 191, 192, 199, 199, 204, 222, 229, 248, 256, 259, 260, 272, 276, 281, 284, 286, 288, 290, 302], "ζ = 1/2": [58, 58, 82, 82, 113, 113, 118, 118, 140, 140, 160, 160, 166, 166, 174, 174, 188, 188, 194, 194, 198, 198, 229, 229, 250, 250, 258, 258, 278, 278, 282, 282, 287, 287, 296, 296]}, "(0, ζ, 0)": {"ζ = 0": [0, 0, 0, 74, 107, 114, 124, 128, 132, 132, 149, 163, 169, 178, 179, 181, 182, 193, 197, 197, 205, 216, 219, 225, 249, 259, 260, 262, 264, 273, 281, 284, 287, 287, 289, 304], "ζ = 1/4*": [65, 66, 75, 104, 110, 115, 126, 129, 136, 136, 150, 158, 165, 167, 169, 183, 187, 190, 193, 195, 196, 208, 219, 226, 240, 251, 260, 265, 268, 271, 280, 280, 295, 299, 300, 304], "ζ = 1/2": [80, 80, 105, 105, 125, 125, 131, 131, 143, 143, 157, 157, 158, 158, 167, 167, 180, 180, 197, 197, 202, 202, 216, 216, 249, 249, 268, 268, 275, 275, 276, 276, 294, 294, 306, 306]}, "(0, 0, ζ)": {"ζ = 0": [0, 0, 0, 74, 107, 114, 124, 128, 132, 132, 149, 163, 169, 178, 179, 181, 182, 193, 197, 197, 205, 216, 219, 225, 249, 259, 260, 262, 264, 273, 281, 284, 287, 287, 289, 304], "ζ = 1/4*": [31, 42, 68, 75, 101, 111, 129, 130, 132, 133, 141, 166, 167, 173, 179, 182, 182, 185, 191, 195, 206, 207, 223, 229, 254, 258, 261, 266, 268, 272, 278, 282, 285, 286, 293, 303], "ζ = 1/2": [58, 58, 78, 78, 122, 122, 124, 124, 132, 132, 139, 139, 175, 175, 176, 176, 182, 182, 188, 188, 206, 206, 227, 227, 258, 258, 267, 267, 271, 271, 277, 277, 285, 285, 299, 299]}}, "density_of_states": {"bin_width_cm-1": 20, "percent_of_modes": [0, 0, 1, 4, 5, 7, 7, 7, 10, 16, 7, 2, 7, 13, 9, 4]}, "mean_frequency_cm-1": 194, "mean_frequency_by_element_cm-1": {"Nb": 173, "Ni": 196, "Ge": 214}, "debye_temperature_of_the_mean_frequency_K": 372, "widest_gap_cm-1": 9, "branch_groups": [{"branches": 24, "range_cm-1": [0, 231], "kinetic_energy_percent": {"Nb": 44, "Ni": 35, "Ge": 21}}, {"branches": 12, "range_cm-1": [240, 307], "kinetic_energy_percent": {"Ge": 58, "Ni": 30, "Nb": 13}}], "zero_point_energy_meV_per_atom": 36.1, "vibrational_free_energy_meV_per_atom": {"50 K": 36, "100 K": 33, "200 K": 18, "298 K": -8, "600 K": -129, "1000 K": -349}, "vibrational_entropy_J_per_K_mol_atoms": {"50 K": 2.0, "100 K": 8.4, "200 K": 20.7, "298 K": 29.5, "600 K": 46.2, "1000 K": 58.8}, "isochoric_heat_capacity_J_per_K_mol_atoms": {"50 K": 5.0, "100 K": 13.8, "200 K": 21.0, "298 K": 23.0, "600 K": 24.4, "1000 K": 24.8}, "isochoric_specific_heat_at_298_K_J_per_g_K": 0.308, "mean_on_site_force_constant_N_per_m": {"Nb": 180, "Ni": 148, "Ge": 222}, "rms_displacement_along_one_axis_at_298_K_Å": {"Nb": 0.065, "Ni": 0.077, "Ge": 0.069}, "rms_displacement_along_one_axis_at_0_K_Å": {"Nb": 0.035, "Ni": 0.042, "Ge": 0.037}, "rms_displacement_by_axis_at_298_K_Å": {"Nb": {"a": 0.062, "b": 0.068, "c": 0.066}, "Ni": {"a": 0.083, "b": 0.077, "c": 0.071}, "Ge": {"a": 0.072, "b": 0.063, "c": 0.073}}}, "ground_state": {"method": "r²SCAN", "program": "dft", "energy_above_hull_meV_per_atom": 0, "magnetic_order": "none"}, "notes_on_the_results": {"notes": ["The zone's boundary is listed only where a wave doubles the cell. The softest mode there has 36% of its kinetic energy on Ge, 33% on Ni and 31% on Nb, and moves the atoms mostly along c."]}, "run_times": {"this_property": ["r²SCAN single point (12 atoms, 512 k-points): 35 s on 4 vCPUs (AMD EPYC).", "r²SCAN single point, 68 runs: from 28 s (12 atoms, 512 k-points) to 4.6 min (48 atoms, 128 k-points) on 16 vCPUs, summing to 2.1 h.", "phonopy, phonon spectrum and thermal properties from given force constants (12 atoms): 2 s on 4 vCPUs (Intel Xeon).", "phonopy, phonon density of states from given force constants (12 atoms): 1 s on 4 vCPUs (Intel Xeon).", "phonopy, phonon dispersion from given force constants (12 atoms): 1 s on 4 vCPUs (Intel Xeon).", "Together these used 33 vCPU-hours."]}}